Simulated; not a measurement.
{"formula": "KTlCo2Cl6", "space_group": "C2/c", "property": "orbital make-up of the electronic states", "method": {"name": "r²SCAN+U+rVV10 (U = 2.3 eV on Co), with Löwdin's projections of the states", "program": "our DFT code", "known_error": "In our tests on eleven compounds of Cr to Ni, VASP's U, which acts on other orbitals than our DFT code's, gave the d states 1 to 9 points more of the valence edge, in one made the lowest empty state another band's, and moved the d states' centre up by up to 0.4 eV and the anion's p down by up to 0.6 in the five where those were compared, while another choice of orbitals often changes a share by 10 to 60% of itself."}, "notes": ["Our DFT code projects the states on free atoms' orbitals, made orthogonal by Löwdin's method, and our own script averages over energy, so counts and shares are approximate.", "A shell's centre is the mean energy of the middle 80% of its filled states, over all its element's atoms, and its marks are the means around their 10% and 90% points. Its count includes its share of the bonds, so a formally empty shell has one too.", "Energies are from the valence-band top, and states are counted down to −12 eV, or −17 for K 3p, Tl 6s, Tl 6p and Cl 3p. A shell may have gaps between its marks, so its centre is a mean and needn't be a level. Weight in a distant band can pull a mark far out, and the centre too.", "The U lowers the filled states of the shell that it acts on and raises the empty ones, so these figures depend on its size.", "The shares of the highest filled and the lowest empty state are means over any states that are degenerate with them. Those within 0.3 eV can differ, since a flatter band nearby can outweigh that state.", "The rest of the states lies in shells that aren't named, such as most elements' outer s, or in no orbital, as between the atoms. Most metals' empty p shells aren't projected on, so their neighbours' counts and shares take in part of that weight.", "These states are calculated without spin–orbit coupling, which would split Tl 6p.", "The remaining notes are on the crystal's structure and ground state.", "In our tests on five chlorides and bromides, the gap in r²SCAN with a U was up to 1.5 eV too narrow.", "r²SCAN+U+rVV10 can choose the wrong magnetic order, or give one to a crystal that really has none."], "caution": "The crystal's structure or ground state is in some doubt; see the notes after the results.", "values": {"filled_shells": {"K 3p": {"electrons_per_atom": 6.0, "centre_eV": -11.4, "lower_mark_eV": -11.4, "upper_mark_eV": -11.3}, "Tl 6s": {"electrons_per_atom": 2.0, "centre_eV": -2.9, "lower_mark_eV": -4.5, "upper_mark_eV": -0.2}, "Tl 6p": {"electrons_per_atom": 0.7, "centre_eV": null, "lower_mark_eV": null, "upper_mark_eV": -0.9}, "Co 3d": {"electrons_per_atom": 7.2, "centre_eV": -3.09, "lower_mark_eV": -4.9, "upper_mark_eV": -0.7}, "Cl 3p": {"electrons_per_atom": 5.6, "centre_eV": -1.96, "lower_mark_eV": -4.0, "upper_mark_eV": -0.6}}, "shares_within_0.3_eV_of_the_valence_band_top_percent": {"Cl 3p": 61, "Co 3d": 21, "Tl 6s": 17, "Tl 6p": 1, "the rest": 1}, "shares_within_0.3_eV_of_the_conduction_band_bottom_percent": {"Co 3d": 85, "Cl 3p": 9, "Tl 6p": 1, "the rest": 5}, "shares_of_the_highest_filled_state_percent": {"Cl 3p": 59, "Co 3d": 21, "Tl 6s": 19, "the rest": 1}, "shares_of_the_lowest_empty_state_percent": {"Co 3d": 84, "Cl 3p": 10, "Tl 6p": 1, "the rest": 6}}, "structure": {"cell": {"a": 13.836, "b": 11.799, "c": 7.191, "beta": 104.99}, "sites": [["K", "4e", 0, 0.1045, 0.25], ["Tl", "4e", 0, 0.6847, 0.25], ["Co", "8f", 0.2146, 0.4119, 0.243], ["Cl", "8f", 0.1176, 0.0974, 0.6655], ["Cl", "8f", 0.1546, 0.2418, 0.1348], ["Cl", "8f", 0.1472, 0.4574, 0.5005]], "relaxed_in": "r²SCAN+U+rVV10 (U = 2.3 eV on Co)", "starting_structure": "a calculated one from the Alexandria database"}, "ground_state": {"method": "r²SCAN+U+rVV10", "program": "our DFT code", "energy_above_hull_meV_per_atom": 65, "magnetic_order": "antiferromagnetic"}, "notes_on_the_results": {"notes": ["Part of Tl 6p lies far down, among the s bands, which pull its lower mark down to −14.5 eV, and can pull its centre too, which comes out at −4.63 eV, so neither is given as a value.", "The highest energy at which K 3p holds most of the states is −11.29 eV, and the next band begins 1.75 eV above that.", "The remaining notes are on the crystal's structure and ground state.", "The crystal's relaxation moved far from the starting structure.", "The electrons with a U may settle in several states, and this is the lowest that a search found in this cell."]}, "run_times": {"this_property": ["Our DFT code, r²SCAN+U+rVV10 single point with density of states (20 atoms, 36 k-points, 392-point k-mesh for the density of states, spin-polarised): 4.8 min on 16 vCPUs (Intel Xeon)."]}}